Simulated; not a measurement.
{"material": "LaRh", "space_group": "Cmcm (63)", "method": "Plane-wave PAW DFT in our DFT code, on a perfect, fully ordered crystal, which may really be disordered, or stable only at another pressure or temperature. The main method, r²SCAN, relaxed it at 0 K within its space group, and searched its primitive cell for a lower electronic or magnetic state. Its Fermi surface is in r²SCAN, PBEsol, LAK (the meta-GGA of Lebeda, Aschebrock and Kümmel), HSE06 and r²SCAN with spin–orbit coupling, all from that structure and any moments, with no further search. Spin–orbit coupling is left out unless it's named. The interpolated bands were cut into sheets at a row of energies, for a thermal mean at 295 K, and Chambers's formula was summed over the electrons' semiclassical orbits on them, without magnetic breakdown. Except in any section on phonons, the scattering isn't calculated. Every state is assumed to have either the same mean free path λ or the same relaxation time, whose size then cancels from the weak-field Hall coefficient.", "definitions": "The Hall tensor R is that of E = (R B) × J, and is negative for electrons. Its mean is a third of its trace. The Hall density is 1/|eR|, from that mean, and counts the carriers only for a single round pocket. ρλ is the resistivity times an equal path, and its mean is that of the mean conductivity. The Hall mobility is the size of the mean R over the mean resistivity, so in an anisotropic metal it mixes directions. It's left out where the anisotropy is extreme, or puts it above the mobility for every choice of axes. The ballistic conductance is per area of the named plane. x lies along a, y in the plane of a and b, and z at right angles to both.", "tests": "Our tests, as shares of a Hall tensor's largest component (or of 0.5e-10 m³/C, if that is more), for assumed scattering: in the main method, finer meshes and sheets moved about 4,000 metals' tensors at 0 K by a median 0.3%, about one in 100 by over 10%, and the worst by 56%. Our own sum over the triangles stands in for the orbits where the usual sheets failed, where ρλ differs over tenfold between directions, or where the tensors at 0 and 295 K lie very far apart. In PBEsol, VASP with BoltzTraP2 repeated 131 cells of up to 8 atoms within a median 2.5% for equal paths and 5% for equal times, though a tenth were over about 20% off, and the worst 73%. The finer settings moved the mean transverse magnetoresistance at 100 T nm by a median 0.3% of itself and up to 20%, where it's over 0.001%. HSE06's k-mesh is twice as coarse as the others', and neither it nor the phonons' meshes were tested.", "lab_check": "Our Hall coefficients missed their lab check, which was fixed beforehand for equal paths. In 15 nonmagnetic compounds at room temperature, two of them silicides and none an aluminide, the main method's differed from the measured ones by a median 59%, with one sign wrong, and 5 of 14 elements' signs were wrong too. For equal times the compounds' differed by 57%, with no sign wrong. With the phonons' own scattering they differed by 39%, with no sign wrong, in the 14 that gave a value. Most of the measurements are of films or were read off figures, and three doubtful ones were left out. Other studies of three of our worst misses, which we looked for only afterwards, differ from those used by up to tenfold and lie nearer to ours, so these figures may overstate our errors up to twofold.", "series": ["The La–Rh system: Hall coefficients", "Crystals in Cmcm with 2 La and 2 X in the primitive cell: Hall coefficients"], "doubts": ["Some of these results are doubtful; see the notes after them."], "with_the_phonons'_scattering": {"method": "The linearised Boltzmann equation was solved at 295 K, at each functional's own 0 K lattice and without spin–orbit coupling, with harmonic phonons and their couplings from density-functional perturbation theory. It leaves out thermal expansion, anharmonicity, defects and all other scattering. The mean free path is ρλ over the resistivity, averaged over three axes.", "by_method": {"r²SCAN": {"Hall_coefficient_1e-10_m3_C": {"field along a": -6.1, "field along b": 8.4, "field along c": -26.2, "mean": -7.98}, "resistivity_uohm_cm": {"along a": 31.3, "along b": 46.2, "along c": 19.4, "mean": 28.5}, "mean_free_path_nm": 9.7, "Hall_mobility_cm2_V_s": 28.0, "cell_lengths_A": [3.972, 11.518, 4.131]}, "PBEsol": {"Hall_coefficient_1e-10_m3_C": {"field along a": -7.76, "field along b": 5.89, "field along c": -18.6, "mean": -6.82}, "resistivity_uohm_cm": {"along a": 29.6, "along b": 49.0, "along c": 22.4, "mean": 30.3}, "mean_free_path_nm": 7.21, "Hall_mobility_cm2_V_s": 22.0, "cell_lengths_A": [3.931, 11.212, 4.106]}, "RPBE": {"Hall_coefficient_1e-10_m3_C": {"field along a": -5.24, "field along b": 9.49, "field along c": -30.0, "mean": -8.6}, "resistivity_uohm_cm": {"along a": 34.1, "along b": 43.8, "along c": 19.9, "mean": 29.3}, "mean_free_path_nm": 10.2, "Hall_mobility_cm2_V_s": 29.0, "cell_lengths_A": [4.031, 11.552, 4.235]}}, "the_resistivity's_lab_check": "This method missed its lab check. At room temperature the main method differed from the measured phonon-limited resistivities of 10 compounds by a factor of 1.6 on average (7 too low). Studies of one compound can differ by 70%. It differed from 16 less certain values, most of which include defects' resistance, by a factor of 1.9 on average (15 too low)."}, "Hall_coefficient_at_295_K_for_assumed_scattering_1e-10_m3_C": {"r²SCAN": {"equal_mean_free_paths": {"field along a": -6.42, "field along b": 15.1, "field along c": -23.6, "mean": -4.98}, "equal_relaxation_times": {"field along a": -5.25, "field along b": 9.04, "field along c": -26.7, "mean": -7.62}}, "PBEsol": {"equal_mean_free_paths": {"field along a": -4.83, "field along b": 11.7, "field along c": -19.1, "mean": -4.05}, "equal_relaxation_times": {"field along a": -5.21, "field along b": 6.45, "field along c": -25.4, "mean": -8.06}}, "LAK": {"equal_mean_free_paths": {"field along a": -6.28, "field along b": 15.2, "field along c": -23.9, "mean": -4.98}, "equal_relaxation_times": {"field along a": -4.62, "field along b": 8.77, "field along c": -27.3, "mean": -7.72}}, "HSE06": {"equal_mean_free_paths": {"field along a": -6.26, "field along b": 12.9, "field along c": -23.0, "mean": -5.45}, "equal_relaxation_times": {"field along a": -4.34, "field along b": 6.96, "field along c": -27.9, "mean": -8.43}}, "r²SCAN with spin–orbit coupling": {"equal_mean_free_paths": {"field along a": -6.66, "field along b": 14.8, "field along c": -25.1, "mean": -5.64}, "equal_relaxation_times": {"field along a": -4.99, "field along b": 7.34, "field along c": -29.3, "mean": -9.0}}}, "its_mean_for_equal_paths": {"sign": "All 5 methods with a value have it negative, though they share that assumption.", "range_across_methods_1e-10_m3_C": 1.59, "as_percent_of_their_mean_size": 32.0}, "from_that_mean": {"r²SCAN": {"sign": "as of electrons", "Hall_density_1e22_per_cm3": 1.25, "Hall_density_per_atom": 0.296, "Hall_mobility_for_each_nm_of_path_cm2_V_s": 1.75}, "PBEsol": {"sign": "as of electrons", "Hall_density_1e22_per_cm3": 1.54, "Hall_density_per_atom": 0.364, "Hall_mobility_for_each_nm_of_path_cm2_V_s": 1.54}, "LAK": {"sign": "as of electrons", "Hall_density_1e22_per_cm3": 1.25, "Hall_density_per_atom": 0.296, "Hall_mobility_for_each_nm_of_path_cm2_V_s": 1.71}, "HSE06": {"sign": "as of electrons", "Hall_density_1e22_per_cm3": 1.14, "Hall_density_per_atom": 0.27, "Hall_mobility_for_each_nm_of_path_cm2_V_s": 1.86}, "r²SCAN with spin–orbit coupling": {"sign": "as of electrons", "Hall_density_1e22_per_cm3": 1.11, "Hall_density_per_atom": 0.261, "Hall_mobility_for_each_nm_of_path_cm2_V_s": 1.88}}, "by_band_in_r²SCAN_for_equal_paths": {"about": "The bands near the Fermi level, upwards in energy, but for those with next to no part. Two that a screw axis sticks together on a face of the zone count as one.", "bands": [{"percent_of_the_conductivity": 49.2, "part_of_the_mean_Hall_coefficient_1e-10_m3_C": 11.8}, {"percent_of_the_conductivity": 50.8, "part_of_the_mean_Hall_coefficient_1e-10_m3_C": -16.7}]}, "magnetoresistance": {"about": "The rise of the resistivity in a field, in % and to no finer than 0.001, for equal paths. It depends only on the field times the path. A mean is over fields and currents along x, y and z. These values have no lab check.", "transverse_mean": {"r²SCAN": {"100 T nm": 2.4, "1000 T nm": 72.0}, "PBEsol": {"100 T nm": 2.3, "1000 T nm": 70.0}, "LAK": {"100 T nm": 2.4, "1000 T nm": 74.0}, "HSE06": {"100 T nm": 2.2, "1000 T nm": 72.0}, "r²SCAN with spin–orbit coupling": {"100 T nm": 2.1, "1000 T nm": 72.0}}, "longitudinal_mean": {"r²SCAN": {"100 T nm": 1.0, "1000 T nm": 24.0}, "PBEsol": {"100 T nm": 1.0, "1000 T nm": 24.0}, "LAK": {"100 T nm": 1.0, "1000 T nm": 25.0}, "HSE06": {"100 T nm": 1.0, "1000 T nm": 27.0}, "r²SCAN with spin–orbit coupling": {"100 T nm": 0.82, "1000 T nm": 22.0}}, "in_r²SCAN_at_100_T_nm": {"field along x": {"current along x": 1.4, "current along y": 1.9, "current along z": 1.9}, "field along y": {"current along x": 4.0, "current along y": 0.77, "current along z": 2.1}, "field along z": {"current along x": 2.7, "current along y": 1.8, "current along z": 0.88}}}, "Fermi_surface": {"r²SCAN": {"rho_lambda_1e-16_ohm_m2": {"along a": 28.6, "along b": 40.3, "along c": 22.0, "mean": 28.5}, "mean_speed_1e5_m_s": 5.44, "ballistic_conductance_1e15_S_m2": {"(001)": 0.303, "(100)": 0.26, "(010)": 0.193, "(110)": 0.256, "(101)": 0.281, "(011)": 0.3, "(111)": 0.28}}, "PBEsol": {"rho_lambda_1e-16_ohm_m2": {"along a": 26.3, "along b": 37.0, "along c": 20.4, "mean": 26.3}, "mean_speed_1e5_m_s": 5.14, "ballistic_conductance_1e15_S_m2": {"(001)": 0.328, "(100)": 0.284, "(010)": 0.209, "(110)": 0.28, "(101)": 0.302, "(011)": 0.325, "(111)": 0.301}}, "LAK": {"rho_lambda_1e-16_ohm_m2": {"along a": 29.3, "along b": 40.7, "along c": 22.7, "mean": 29.2}, "mean_speed_1e5_m_s": 5.47, "ballistic_conductance_1e15_S_m2": {"(001)": 0.293, "(100)": 0.253, "(010)": 0.19, "(110)": 0.249, "(101)": 0.274, "(011)": 0.291, "(111)": 0.273}}, "HSE06": {"rho_lambda_1e-16_ohm_m2": {"along a": 30.6, "along b": 40.1, "along c": 22.4, "mean": 29.3}, "mean_speed_1e5_m_s": 6.43, "ballistic_conductance_1e15_S_m2": {"(001)": 0.298, "(100)": 0.248, "(010)": 0.192, "(110)": 0.245, "(101)": 0.271, "(011)": 0.294, "(111)": 0.269}}, "r²SCAN with spin–orbit coupling": {"rho_lambda_1e-16_ohm_m2": {"along a": 31.2, "along b": 41.6, "along c": 22.9, "mean": 30.1}, "mean_speed_1e5_m_s": 5.25, "ballistic_conductance_1e15_S_m2": {"(001)": 0.289, "(100)": 0.241, "(010)": 0.185, "(110)": 0.238, "(101)": 0.265, "(011)": 0.287, "(111)": 0.264}}}, "at_0_K": {"Hall_coefficient_1e-10_m3_C": {"r²SCAN": {"equal_mean_free_paths": {"field along a": -6.26, "field along b": 16.4, "field along c": -23.0, "mean": -4.31}, "equal_relaxation_times": {"field along a": -5.33, "field along b": 9.66, "field along c": -27.9, "mean": -7.85}}}, "largest_change_of_a_component_with_finer_meshes_and_sheets_in_r²SCAN": {"equal_mean_free_paths": {"1e-10_m3_C": 0.016, "percent_of_the_largest_component": 0.1}, "equal_relaxation_times": {"1e-10_m3_C": 0.015, "percent_of_the_largest_component": 0.1}}}, "copper_calculated_likewise": {"Hall_coefficient_at_295_K_1e-10_m3_C": {"with_the_phonons'_scattering": {"r²SCAN": -0.399, "PBEsol": -0.389, "RPBE": -0.477}, "equal_mean_free_paths": {"r²SCAN": -0.357, "PBEsol": -0.358, "LAK": -0.35, "HSE06": -0.375}, "equal_relaxation_times": {"r²SCAN": -0.452, "PBEsol": -0.453, "LAK": -0.444, "HSE06": -0.472}}, "transverse_magnetoresistance_at_100_T_nm_percent": {"r²SCAN": 0.027, "PBEsol": 0.027, "LAK": 0.027, "HSE06": 0.028}}, "structure_in_r²SCAN": {"conventional_cell": {"lengths_A": [3.9723, 11.518, 4.1305], "angles_deg": [90.0, 90.0, 90.0]}, "primitive_vectors_A": [[1.9862, -5.759, 0.0], [1.9862, 5.759, 0.0], [0.0, 0.0, 4.1305]], "fractional_sites": [["La", 0.8617, 0.1383, 0.25], ["La", 0.1383, 0.8617, 0.75], ["Rh", 0.5882, 0.4118, 0.25], ["Rh", 0.4118, 0.5882, 0.75]]}, "notes_on_the_results": {"doubts": ["In r²SCAN its bands' parts of the mean Hall coefficient for equal paths nearly cancel, so unequal scattering could change even its sign."]}, "run_times": ["r²SCAN relaxation of the crystal, with a search for lower electronic states, in our DFT code (4 atoms): 139 s on 32 vCPUs (AMD EPYC).", "r²SCAN Fermi sheets at 295 K, with their orbits in a magnetic field, in our DFT code (4 atoms): 256 s on 16 vCPUs (Intel Xeon).", "r²SCAN Fermi sheets at 0 K, with their orbits in a magnetic field, in our DFT code, 2 runs (4 atoms): 28 to 81 s each on 16 vCPUs (Intel Xeon).", "PBEsol Fermi sheets at 295 K, with their orbits in a magnetic field, in our DFT code (4 atoms): 212 s on 16 vCPUs (Intel Xeon).", "LAK Fermi sheets at 295 K, with their orbits in a magnetic field, in our DFT code (4 atoms): 98 s on 16 vCPUs (AMD EPYC).", "HSE06 Fermi sheets at 295 K, with their orbits in a magnetic field, in our DFT code (4 atoms): 84 s on 16 vCPUs (AMD EPYC).", "r²SCAN with spin–orbit coupling Fermi sheets at 295 K, with their orbits in a magnetic field, in our DFT code (4 atoms): 123 s on 16 vCPUs (Intel Xeon).", "r²SCAN phonons and their Hall coefficient, in our DFT code (4 atoms): 1,661 s on 32 vCPUs (AMD EPYC).", "PBEsol relaxation of the crystal, with a search for lower electronic states, in our DFT code (4 atoms): 293 s on 32 vCPUs (Intel Xeon).", "PBEsol phonons and their Hall coefficient, in our DFT code (4 atoms): 997 s on 32 vCPUs (Intel Xeon).", "RPBE relaxation of the crystal, with a search for lower electronic states, in our DFT code (4 atoms): 73 s on 32 vCPUs (AMD EPYC).", "RPBE phonons and their Hall coefficient, in our DFT code (4 atoms): 3,469 s on 32 vCPUs (Intel Xeon)."]}